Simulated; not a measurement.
{"material": "amorphous Zr₀.₈Ti₀.₂O₁.₂₂N₀.₅₂ on GaN", "family": "amorphous insulators on GaN and silicon carbide", "design": {"channel": "GaN", "host": "Zr", "guest": "Ti", "share": 0.2, "nitrogen": 0.3}, "what": "one periodic stack of amorphous Zr₀.₈Ti₀.₂O₁.₂₂N₀.₅₂ and GaN(0001), with two interfaces", "formula": "Ga120Ti8Zr32H18N144O53", "method": "Quenched from the melt with the learned potential PET-MAD, and partly relaxed in r²SCAN with the channel's inner planes held. The barriers use this stack's line-up, HSE06 edges for the channel, and dielectric-dependent PBE0 edges for the vibrating glass. The channel is two mirrored halves, whose backs are capped with hydrogen and face each other across a gap.", "check_against_measurements": {"summary": "Barriers for holes were compared with 18 photoemission values from three groups, mostly of simple oxides on GaN. A change of insulator within one group's values was 0.63 eV off, against 1.03 eV for predicting no change, but among the metal oxides alone it was hardly better than predicting no change. Barriers for electrons failed the same check (1.6 eV off, no better than no change), and oxynitrides, the interface's own dipole and the other properties are unchecked.", "properties": {"barrier for holes": {"bar": "missed, with an error in a change of 0.63 eV, where 0.5 was allowed and predicting no change gives 1.03", "least_change_taken_as_resolved": "0.65 eV"}}, "failed": {"barrier for electrons": "an error in a change of 1.63 eV, against a bar of 0.50 and 1.60 for predicting no change"}}, "known_limit": "Against 12 measured cases on GaN and SiC, ten of this method's conduction edges were within about 0.8 eV, as often high as low. MgO's was about 3 eV too low, and that of an oxide of Al and Ti 1.5 eV too high. So a change in the barrier for electrons between insulators was no better than predicting none.", "caveats": ["By our own rule, a cell is partly crystallised if its cations' strongest Bragg peak is over half a perfect crystal's. Glassy ones have 0.15 to 0.4 of it, and some lie between.", "The hybrid's gaps of these glasses can miss those of real films by about 2 eV either way. Silica's is 9.9 eV against a measured 8.9 (Afanas'ev and Stesmans, 2000), and MgO's barriers on GaN are 2.3 eV for holes and 0.1 for electrons, against a measured 1.2 and 2.8 (Supardan and colleagues, 2019)."], "against_photoemission": "This very pair wasn't compared. In the check's ZrO₂ on GaN, the insulator's conduction edge over the channel's valence edge is 0.32 eV below one group's measured value, and the barrier for holes is 0.75 eV above one group's measured value. Nitrogen moves the valence edge, and this design may miss by another amount.", "quench_ps": 13.8, "partly_crystallised": false, "strongest_bragg_peak_of_the_cations": 0.256, "barriers_ev": {"electrons": -0.083, "holes": 0.708}, "r2scan_gap_at_one_k_point_ev": 1.529, "largest_force_left_ev_angstrom": 0.036, "structure_from_learned_potential": {"lattice_angstrom": [[9.567, 5.524, 0.0], [-9.567, 5.524, 0.0], [0.0, 0.0, 44.689]], "sites_fractional": [["Ga", 0.0038, 0.5025, 0.6283], ["Ga", 0.17, 0.8359, 0.6293], ["Ga", 0.0027, 0.0032, 0.628], ["Ga", 0.1737, 0.3412, 0.6301], ["Ga", 0.3451, 0.6772, 0.631], ["Ga", 0.3396, 0.175, 0.6279], ["Ga", 0.5046, 0.5058, 0.6279], ["Ga", 0.6723, 0.8362, 0.6258], ["Ga", 0.504, 0.0101, 0.627], ["Ga", 0.6746, 0.3407, 0.6268], ["Ga", 0.8373, 0.6705, 0.6286], ["Ga", 0.8314, 0.1639, 0.6295], ["N", 0.173, 0.6712, 0.6149], ["N", 0.3338, 0.0042, 0.6143], ["N", 0.1705, 0.171, 0.6146], ["N", 0.3382, 0.5088, 0.6141], ["N", 0.507, 0.8429, 0.6136], ["N", 0.505, 0.3379, 0.6136], ["N", 0.671, 0.6689, 0.613], ["N", 0.8387, 0.0023, 0.6129], ["N", 0.6707, 0.1729, 0.6129], ["N", 0.8397, 0.5061, 0.6131], ["N", 0.005, 0.8369, 0.6141], ["N", 0.0023, 0.3345, 0.6144], ["Ga", 0.1678, 0.6671, 0.5707], ["Ga", 0.3329, 0.0002, 0.5701], ["Ga", 0.1669, 0.1675, 0.5704], ["Ga", 0.3334, 0.5013, 0.5705], ["Ga", 0.5002, 0.8339, 0.5699], ["Ga", 0.5007, 0.334, 0.5698], ["Ga", 0.6672, 0.6665, 0.5696], ["Ga", 0.8343, 0.0008, 0.5696], ["Ga", 0.6678, 0.1675, 0.5696], ["Ga", 0.8346, 0.501, 0.5697], ["Ga", 0.0007, 0.8336, 0.5702], ["Ga", 0.0002, 0.3331, 0.5707], ["N", 0.0, 0.5, 0.5554], ["N", 0.1667, 0.8333, 0.5554], ["N", 0.0, 0.0, 0.5554], ["N", 0.1667, 0.3333, 0.5554], ["N", 0.3333, 0.6667, 0.5554], ["N", 0.3333, 0.1667, 0.5554], ["N", 0.5, 0.5, 0.5554], ["N", 0.6667, 0.8333, 0.5554], ["N", 0.5, 0.0, 0.5554], ["N", 0.6667, 0.3333, 0.5554], ["N", 0.8333, 0.6667, 0.5554], ["N", 0.8333, 0.1667, 0.5554], ["Ga", 0.0, 0.5, 0.5116], ["Ga", 0.1667, 0.8333, 0.5116], ["Ga", 0.0, 0.0, 0.5116], ["Ga", 0.1667, 0.3333, 0.5116], ["Ga", 0.3333, 0.6667, 0.5116], ["Ga", 0.3333, 0.1667, 0.5116], ["Ga", 0.5, 0.5, 0.5116], ["Ga", 0.6667, 0.8333, 0.5116], ["Ga", 0.5, 0.0, 0.5116], ["Ga", 0.6667, 0.3333, 0.5116], ["Ga", 0.8333, 0.6667, 0.5116], ["Ga", 0.8333, 0.1667, 0.5116], ["N", 0.1667, 0.6667, 0.4973], ["N", 0.3333, 1.0, 0.4973], ["N", 0.1667, 0.1667, 0.4973], ["N", 0.3333, 0.5, 0.4973], ["N", 0.5, 0.8333, 0.4973], ["N", 0.5, 0.3333, 0.4973], ["N", 0.6667, 0.6667, 0.4973], ["N", 0.8333, 1.0, 0.4973], ["N", 0.6667, 0.1667, 0.4973], ["N", 0.8333, 0.5, 0.4973], ["N", 0.0, 0.8333, 0.4973], ["N", 1.0, 0.3333, 0.4973], ["Ga", 0.1667, 0.6667, 0.4535], ["Ga", 0.3333, 1.0, 0.4535], ["Ga", 0.1667, 0.1667, 0.4535], ["Ga", 0.3333, 0.5, 0.4535], ["Ga", 0.5, 0.8333, 0.4535], ["Ga", 0.5, 0.3333, 0.4535], ["Ga", 0.6667, 0.6667, 0.4535], ["Ga", 0.8333, 1.0, 0.4535], ["Ga", 0.6667, 0.1667, 0.4535], ["Ga", 0.8333, 0.5, 0.4535], ["Ga", 0.0, 0.8333, 0.4535], ["Ga", 1.0, 0.3333, 0.4535], ["N", 0.0, 0.5, 0.4392], ["N", 0.1667, 0.8333, 0.4392], ["N", 0.0, 0.0, 0.4392], ["N", 0.1667, 0.3333, 0.4392], ["N", 0.3333, 0.6667, 0.4392], ["N", 0.3333, 0.1667, 0.4392], ["N", 0.5, 0.5, 0.4392], ["N", 0.6667, 0.8333, 0.4392], ["N", 0.5, 0.0, 0.4392], ["N", 0.6667, 0.3333, 0.4392], ["N", 0.8333, 0.6667, 0.4392], ["N", 0.8333, 0.1667, 0.4392], ["Ga", 0.0, 0.5, 0.3954], ["Ga", 0.1667, 0.8333, 0.3954], ["Ga", 0.0, 0.0, 0.3954], ["Ga", 0.1667, 0.3333, 0.3954], ["Ga", 0.3333, 0.6667, 0.3954], ["Ga", 0.3333, 0.1667, 0.3954], ["Ga", 0.5, 0.5, 0.3954], ["Ga", 0.6667, 0.8333, 0.3954], ["Ga", 0.5, 0.0, 0.3954], ["Ga", 0.6667, 0.3333, 0.3954], ["Ga", 0.8333, 0.6667, 0.3954], ["Ga", 0.8333, 0.1667, 0.3954], ["N", 0.1667, 0.6667, 0.3811], ["N", 0.3333, 1.0, 0.3811], ["N", 0.1667, 0.1667, 0.3811], ["N", 0.3333, 0.5, 0.3811], ["N", 0.5, 0.8333, 0.3811], ["N", 0.5, 0.3333, 0.3811], ["N", 0.6667, 0.6667, 0.3811], ["N", 0.8333, 1.0, 0.3811], ["N", 0.6667, 0.1667, 0.3811], ["N", 0.8333, 0.5, 0.3811], ["N", 0.0, 0.8333, 0.3811], ["N", 1.0, 0.3333, 0.3811], ["H", 0.3333, 1.0, 0.3582], ["H", 0.1667, 0.1667, 0.3582], ["H", 0.3333, 0.5, 0.3582], ["H", 0.5, 0.8333, 0.3582], ["H", 0.6667, 0.6667, 0.3582], ["H", 0.6667, 0.1667, 0.3582], ["H", 0.8333, 0.5, 0.3582], ["H", 0.0, 0.8333, 0.3582], ["H", 1.0, 0.3333, 0.3582], ["Ga", 0.9906, 0.4854, 0.997], ["Ga", 0.1618, 0.8252, 0.9982], ["Ga", 0.9933, 0.9849, 0.9964], ["Ga", 0.1546, 0.318, 0.9976], ["Ga", 0.3301, 0.6574, 0.9983], ["Ga", 0.3274, 0.1583, 0.0002], ["Ga", 0.4963, 0.4913, 0.9996], ["Ga", 0.6635, 0.8283, 0.0016], ["Ga", 0.4924, 0.9888, 0.0053], ["Ga", 0.6587, 0.3215, 0.0025], ["Ga", 0.8264, 0.6506, 0.9975], ["Ga", 0.8254, 0.1573, 0.0003], ["N", 0.1614, 0.6569, 0.0117], ["N", 0.3246, 0.9903, 0.0152], ["N", 0.1579, 0.1557, 0.0132], ["N", 0.324, 0.4875, 0.0122], ["N", 0.4928, 0.8201, 0.0157], ["N", 0.4924, 0.3256, 0.0148], ["N", 0.6643, 0.6599, 0.0137], ["N", 0.8326, 0.9935, 0.0137], ["N", 0.6609, 0.1562, 0.0163], ["N", 0.8299, 0.4891, 0.0146], ["N", 0.9943, 0.8207, 0.0129], ["N", 0.9942, 0.3239, 0.0137], ["Ga", 0.1659, 0.6655, 0.0568], ["Ga", 0.331, 0.9988, 0.0586], ["Ga", 0.1648, 0.1653, 0.0572], ["Ga", 0.3317, 0.498, 0.0571], ["Ga", 0.499, 0.8305, 0.059], ["Ga", 0.4987, 0.3326, 0.0583], ["Ga", 0.6672, 0.6656, 0.0576], ["Ga", 0.8345, 0.9996, 0.0576], ["Ga", 0.6671, 0.1662, 0.0593], ["Ga", 0.834, 0.4997, 0.0578], ["Ga", 0.9993, 0.8319, 0.0569], ["Ga", 0.9999, 0.3329, 0.0575], ["N", 0.0, 0.5, 0.0724], ["N", 0.1667, 0.8333, 0.0724], ["N", 0.0, 0.0, 0.0724], ["N", 0.1667, 0.3333, 0.0724], ["N", 0.3333, 0.6667, 0.0724], ["N", 0.3333, 0.1667, 0.0724], ["N", 0.5, 0.5, 0.0724], ["N", 0.6667, 0.8333, 0.0724], ["N", 0.5, 0.0, 0.0724], ["N", 0.6667, 0.3333, 0.0724], ["N", 0.8333, 0.6667, 0.0724], ["N", 0.8333, 0.1667, 0.0724], ["Ga", 0.0, 0.5, 0.1162], ["Ga", 0.1667, 0.8333, 0.1162], ["Ga", 0.0, 0.0, 0.1162], ["Ga", 0.1667, 0.3333, 0.1162], ["Ga", 0.3333, 0.6667, 0.1162], ["Ga", 0.3333, 0.1667, 0.1162], ["Ga", 0.5, 0.5, 0.1162], ["Ga", 0.6667, 0.8333, 0.1162], ["Ga", 0.5, 0.0, 0.1162], ["Ga", 0.6667, 0.3333, 0.1162], ["Ga", 0.8333, 0.6667, 0.1162], ["Ga", 0.8333, 0.1667, 0.1162], ["N", 0.1667, 0.6667, 0.1306], ["N", 0.3333, 1.0, 0.1306], ["N", 0.1667, 0.1667, 0.1306], ["N", 0.3333, 0.5, 0.1306], ["N", 0.5, 0.8333, 0.1306], ["N", 0.5, 0.3333, 0.1306], ["N", 0.6667, 0.6667, 0.1306], ["N", 0.8333, 1.0, 0.1306], ["N", 0.6667, 0.1667, 0.1306], ["N", 0.8333, 0.5, 0.1306], ["N", 0.0, 0.8333, 0.1306], ["N", 1.0, 0.3333, 0.1306], ["Ga", 0.1667, 0.6667, 0.1744], ["Ga", 0.3333, 1.0, 0.1744], ["Ga", 0.1667, 0.1667, 0.1744], ["Ga", 0.3333, 0.5, 0.1744], ["Ga", 0.5, 0.8333, 0.1744], ["Ga", 0.5, 0.3333, 0.1744], ["Ga", 0.6667, 0.6667, 0.1744], ["Ga", 0.8333, 1.0, 0.1744], ["Ga", 0.6667, 0.1667, 0.1744], ["Ga", 0.8333, 0.5, 0.1744], ["Ga", 0.0, 0.8333, 0.1744], ["Ga", 1.0, 0.3333, 0.1744], ["N", 0.0, 0.5, 0.1887], ["N", 0.1667, 0.8333, 0.1887], ["N", 0.0, 0.0, 0.1887], ["N", 0.1667, 0.3333, 0.1887], ["N", 0.3333, 0.6667, 0.1887], ["N", 0.3333, 0.1667, 0.1887], ["N", 0.5, 0.5, 0.1887], ["N", 0.6667, 0.8333, 0.1887], ["N", 0.5, 0.0, 0.1887], ["N", 0.6667, 0.3333, 0.1887], ["N", 0.8333, 0.6667, 0.1887], ["N", 0.8333, 0.1667, 0.1887], ["Ga", 0.0, 0.5, 0.2325], ["Ga", 0.1667, 0.8333, 0.2325], ["Ga", 0.0, 0.0, 0.2325], ["Ga", 0.1667, 0.3333, 0.2325], ["Ga", 0.3333, 0.6667, 0.2325], ["Ga", 0.3333, 0.1667, 0.2325], ["Ga", 0.5, 0.5, 0.2325], ["Ga", 0.6667, 0.8333, 0.2325], ["Ga", 0.5, 0.0, 0.2325], ["Ga", 0.6667, 0.3333, 0.2325], ["Ga", 0.8333, 0.6667, 0.2325], ["Ga", 0.8333, 0.1667, 0.2325], ["N", 0.1667, 0.6667, 0.2468], ["N", 0.3333, 1.0, 0.2468], ["N", 0.1667, 0.1667, 0.2468], ["N", 0.3333, 0.5, 0.2468], ["N", 0.5, 0.8333, 0.2468], ["N", 0.5, 0.3333, 0.2468], ["N", 0.6667, 0.6667, 0.2468], ["N", 0.8333, 1.0, 0.2468], ["N", 0.6667, 0.1667, 0.2468], ["N", 0.8333, 0.5, 0.2468], ["N", 0.0, 0.8333, 0.2468], ["N", 1.0, 0.3333, 0.2468], ["H", 0.3333, 1.0, 0.2696], ["H", 0.1667, 0.1667, 0.2696], ["H", 0.3333, 0.5, 0.2696], ["H", 0.5, 0.8333, 0.2696], ["H", 0.6667, 0.6667, 0.2696], ["H", 0.6667, 0.1667, 0.2696], ["H", 0.8333, 0.5, 0.2696], ["H", 0.0, 0.8333, 0.2696], ["H", 1.0, 0.3333, 0.2696], ["O", 0.4941, 0.4941, 0.6686], ["Zr", 0.8992, 0.6564, 0.8186], ["O", 0.7318, 0.734, 0.906], ["O", 0.5011, 0.3377, 0.7212], ["O", 0.1489, 0.3099, 0.7722], ["N", 0.4487, 0.5964, 0.8906], ["O", 0.5597, 0.3683, 0.7883], ["Zr", 0.1473, 0.1238, 0.9318], ["N", 0.643, 0.8714, 0.8467], ["Zr", 0.8252, 0.8311, 0.6957], ["N", 0.0027, 0.5073, 0.6723], ["N", 0.0113, 0.6594, 0.8991], ["Zr", 0.9261, 0.7803, 0.9278], ["O", 0.9155, 0.0662, 0.7801], ["N", 0.9879, 0.4595, 0.9537], ["N", 0.8537, 0.5581, 0.7771], ["O", 0.4464, 0.4291, 0.8454], ["Zr", 0.7587, 0.43, 0.9333], ["O", 0.9141, 0.2602, 0.7309], ["Zr", 0.5763, 0.0055, 0.822], ["Zr", 0.8076, 0.9364, 0.8836], ["O", 0.0536, 0.3942, 0.845], ["O", 0.5844, 0.1214, 0.7806], ["Ti", 0.6327, 0.0089, 0.9411], ["O", 0.7629, 0.6946, 0.8414], ["Zr", 0.4935, 0.1716, 0.8823], ["Zr", 0.1583, 0.6329, 0.9322], ["O", 0.3091, 0.6413, 0.8427], ["Zr", 0.5238, 0.6666, 0.9355], ["O", 0.1412, 0.49, 0.8982], ["N", 0.0082, 0.6427, 0.7235], ["Ti", 0.2439, 0.6818, 0.8085], ["N", 0.1786, 0.344, 0.6723], ["O", 0.1095, 0.2717, 0.9546], ["O", 0.207, 0.2633, 0.8911], ["O", 0.9182, 0.1188, 0.9044], ["O", 0.3461, 0.044, 0.7213], ["O", 0.7543, 0.4011, 0.7266], ["O", 0.6784, 0.8332, 0.6679], ["O", 0.3563, 0.8874, 0.8013], ["Zr", 0.1189, 0.1039, 0.8612], ["Zr", 0.7493, 0.0837, 0.7538], ["Ti", 0.8516, 0.5333, 0.6903], ["O", 0.6396, 0.3013, 0.9622], ["O", 0.1716, 0.8427, 0.7643], ["O", 0.6408, 0.8459, 0.9603], ["Zr", 0.3787, 0.2559, 0.8165], ["N", 0.6369, 0.9167, 0.7861], ["Ti", 0.182, 0.9152, 0.8067], ["O", 0.014, 0.9226, 0.7296], ["O", 0.5016, 0.5132, 0.9585], ["O", 0.6148, 0.8952, 0.9068], ["O", 0.1768, 0.8448, 0.6731], ["N", 0.8355, 0.6716, 0.6712], ["Zr", 0.6383, 0.4897, 0.7502], ["Zr", 0.5581, 0.7443, 0.7556], ["O", 0.0019, 0.9792, 0.6709], ["O", 0.7595, 0.1778, 0.8302], ["Zr", 0.7689, 0.8667, 0.8103], ["Zr", 0.1715, 0.8545, 0.8773], ["O", 0.8656, 0.2977, 0.7834], ["Zr", 0.1059, 0.1081, 0.759], ["O", 0.3485, 0.1833, 0.6714], ["O", 0.7792, 0.6752, 0.7293], ["O", 0.6758, 0.693, 0.7819], ["N", 0.8147, 0.1425, 0.6711], ["N", 0.8, 0.1503, 0.9573], ["N", 0.2459, 0.0439, 0.8392], ["Ti", 0.3488, 0.0086, 0.9394], ["O", 0.5109, 0.0418, 0.6688], ["Zr", 0.3541, 0.385, 0.6974], ["O", 0.5364, 0.2219, 0.8355], ["Zr", 0.9565, 0.4558, 0.7505], ["N", 0.8191, 0.6156, 0.9556], ["N", 0.6162, 0.3943, 0.8948], ["O", 0.41, 0.8154, 0.7308], ["Zr", 0.7124, 0.3195, 0.8061], ["N", 0.3726, 0.7287, 0.6726], ["O", 0.2647, 0.1104, 0.7818], ["Ti", 0.9713, 0.7415, 0.7502], ["N", 0.1906, 0.2693, 0.8288], ["O", 0.5999, 0.0831, 0.7245], ["O", 0.1566, 0.5102, 0.7273], ["O", 0.4583, 0.9716, 0.8601], ["N", 0.0101, 0.9238, 0.888], ["Zr", 0.5637, 0.9083, 0.6911], ["N", 0.9926, 0.9562, 0.9538], ["Zr", 0.2601, 0.4371, 0.8646], ["Zr", 0.4594, 0.7885, 0.8745], ["O", 0.1817, 0.8226, 0.954], ["O", 0.9822, 0.8579, 0.7973], ["O", 0.5469, 0.0974, 0.917], ["O", 0.9235, 0.0447, 0.8409], ["O", 0.8328, 0.4658, 0.8388], ["Zr", 0.9833, 0.301, 0.6875], ["N", 0.1129, 0.7452, 0.8315], ["O", 0.8482, 0.3324, 0.9039], ["O", 0.1925, 0.1875, 0.7206], ["O", 0.1115, 0.5394, 0.7858], ["N", 0.2916, 0.0533, 0.9015], ["Zr", 0.9937, 0.2407, 0.814], ["N", 0.7036, 0.9025, 0.7261], ["O", 0.3371, 0.6528, 0.9545], ["N", 0.4271, 0.5244, 0.7395], ["O", 0.3709, 0.6569, 0.7826], ["N", 0.3071, 0.1288, 0.9582], ["Ti", 0.262, 0.4949, 0.7585], ["Zr", 0.1841, 0.0187, 0.6939], ["Zr", 0.9679, 0.475, 0.8749], ["O", 0.2973, 0.7907, 0.9], ["Zr", 0.4011, 0.9643, 0.7544], ["O", 0.6909, 0.3597, 0.6691], ["Zr", 0.5563, 0.2122, 0.6981], ["Zr", 0.6075, 0.5527, 0.8739], ["O", 0.4767, 0.9666, 0.9638], ["Zr", 0.1912, 0.6709, 0.694], ["Ti", 0.9501, 0.2764, 0.9345]]}, "structure_after_r2scan": {"lattice_angstrom": [[9.567, 5.524, 0.0], [-9.567, 5.524, 0.0], [0.0, 0.0, 44.689]], "sites_fractional": [["Ga", 0.0018, 0.5036, 0.6285], ["Ga", 0.1681, 0.8372, 0.6293], ["Ga", 0.9997, 0.0029, 0.6276], ["Ga", 0.1714, 0.3414, 0.6299], ["Ga", 0.3419, 0.6769, 0.6307], ["Ga", 0.3372, 0.1753, 0.6277], ["Ga", 0.5022, 0.506, 0.6279], ["Ga", 0.6695, 0.8367, 0.6258], ["Ga", 0.5024, 0.0111, 0.6266], ["Ga", 0.6722, 0.3406, 0.6268], ["Ga", 0.8353, 0.6715, 0.6287], ["Ga", 0.8306, 0.1651, 0.6294], ["N", 0.1708, 0.6724, 0.615], ["N", 0.3321, 0.0049, 0.6142], ["N", 0.1683, 0.1709, 0.6145], ["N", 0.3367, 0.5089, 0.614], ["N", 0.5048, 0.8434, 0.6136], ["N", 0.5032, 0.3384, 0.6136], ["N", 0.6689, 0.6697, 0.6132], ["N", 0.8361, 0.0023, 0.6128], ["N", 0.6693, 0.1737, 0.6128], ["N", 0.8375, 0.5066, 0.6133], ["N", 0.0033, 0.8372, 0.614], ["N", 0.0012, 0.3363, 0.6143], ["Ga", 0.1674, 0.6673, 0.5707], ["Ga", 0.3326, 0.0003, 0.57], ["Ga", 0.1666, 0.1676, 0.5703], ["Ga", 0.3333, 0.5013, 0.5705], ["Ga", 0.5, 0.8341, 0.5699], ["Ga", 0.5005, 0.3341, 0.5698], ["Ga", 0.667, 0.6666, 0.5697], ["Ga", 0.834, 0.0009, 0.5695], ["Ga", 0.6677, 0.1677, 0.5696], ["Ga", 0.8344, 0.5011, 0.5698], ["Ga", 0.0005, 0.8336, 0.5702], ["Ga", 0.0002, 0.3336, 0.5706], ["N", 0.0, 0.5, 0.5554], ["N", 0.1667, 0.8333, 0.5554], ["N", 0.0, 0.0, 0.5554], ["N", 0.1667, 0.3333, 0.5554], ["N", 0.3333, 0.6667, 0.5554], ["N", 0.3333, 0.1667, 0.5554], ["N", 0.5, 0.5, 0.5554], ["N", 0.6667, 0.8333, 0.5554], ["N", 0.5, 0.0, 0.5554], ["N", 0.6667, 0.3333, 0.5554], ["N", 0.8333, 0.6667, 0.5554], ["N", 0.8333, 0.1667, 0.5554], ["Ga", 0.0, 0.5, 0.5116], ["Ga", 0.1667, 0.8333, 0.5116], ["Ga", 0.0, 0.0, 0.5116], ["Ga", 0.1667, 0.3333, 0.5116], ["Ga", 0.3333, 0.6667, 0.5116], ["Ga", 0.3333, 0.1667, 0.5116], ["Ga", 0.5, 0.5, 0.5116], ["Ga", 0.6667, 0.8333, 0.5116], ["Ga", 0.5, 0.0, 0.5116], ["Ga", 0.6667, 0.3333, 0.5116], ["Ga", 0.8333, 0.6667, 0.5116], ["Ga", 0.8333, 0.1667, 0.5116], ["N", 0.1667, 0.6667, 0.4973], ["N", 0.3333, 1.0, 0.4973], ["N", 0.1667, 0.1667, 0.4973], ["N", 0.3333, 0.5, 0.4973], ["N", 0.5, 0.8333, 0.4973], ["N", 0.5, 0.3333, 0.4973], ["N", 0.6667, 0.6667, 0.4973], ["N", 0.8333, 1.0, 0.4973], ["N", 0.6667, 0.1667, 0.4973], ["N", 0.8333, 0.5, 0.4973], ["N", 0.0, 0.8333, 0.4973], ["N", 1.0, 0.3333, 0.4973], ["Ga", 0.1667, 0.6667, 0.4535], ["Ga", 0.3333, 1.0, 0.4535], ["Ga", 0.1667, 0.1667, 0.4535], ["Ga", 0.3333, 0.5, 0.4535], ["Ga", 0.5, 0.8333, 0.4535], ["Ga", 0.5, 0.3333, 0.4535], ["Ga", 0.6667, 0.6667, 0.4535], ["Ga", 0.8333, 1.0, 0.4535], ["Ga", 0.6667, 0.1667, 0.4535], ["Ga", 0.8333, 0.5, 0.4535], ["Ga", 0.0, 0.8333, 0.4535], ["Ga", 1.0, 0.3333, 0.4535], ["N", 0.0, 0.5, 0.4392], ["N", 0.1667, 0.8333, 0.4392], ["N", 0.0, 0.0, 0.4392], ["N", 0.1667, 0.3333, 0.4392], ["N", 0.3333, 0.6667, 0.4392], ["N", 0.3333, 0.1667, 0.4392], ["N", 0.5, 0.5, 0.4392], ["N", 0.6667, 0.8333, 0.4392], ["N", 0.5, 0.0, 0.4392], ["N", 0.6667, 0.3333, 0.4392], ["N", 0.8333, 0.6667, 0.4392], ["N", 0.8333, 0.1667, 0.4392], ["Ga", 0.0, 0.5, 0.3954], ["Ga", 0.1667, 0.8333, 0.3954], ["Ga", 0.0, 0.0, 0.3954], ["Ga", 0.1667, 0.3333, 0.3954], ["Ga", 0.3333, 0.6667, 0.3954], ["Ga", 0.3333, 0.1667, 0.3954], ["Ga", 0.5, 0.5, 0.3954], ["Ga", 0.6667, 0.8333, 0.3954], ["Ga", 0.5, 0.0, 0.3954], ["Ga", 0.6667, 0.3333, 0.3954], ["Ga", 0.8333, 0.6667, 0.3954], ["Ga", 0.8333, 0.1667, 0.3954], ["N", 0.1667, 0.6667, 0.3811], ["N", 0.3333, 1.0, 0.3811], ["N", 0.1667, 0.1667, 0.3811], ["N", 0.3333, 0.5, 0.3811], ["N", 0.5, 0.8333, 0.3811], ["N", 0.5, 0.3333, 0.3811], ["N", 0.6667, 0.6667, 0.3811], ["N", 0.8333, 1.0, 0.3811], ["N", 0.6667, 0.1667, 0.3811], ["N", 0.8333, 0.5, 0.3811], ["N", 0.0, 0.8333, 0.3811], ["N", 1.0, 0.3333, 0.3811], ["H", 0.3333, 1.0, 0.3582], ["H", 0.1667, 0.1667, 0.3582], ["H", 0.3333, 0.5, 0.3582], ["H", 0.5, 0.8333, 0.3582], ["H", 0.6667, 0.6667, 0.3582], ["H", 0.6667, 0.1667, 0.3582], ["H", 0.8333, 0.5, 0.3582], ["H", 0.0, 0.8333, 0.3582], ["H", 1.0, 0.3333, 0.3582], ["Ga", 0.9946, 0.4914, 0.9979], ["Ga", 0.1667, 0.8307, 0.9988], ["Ga", 0.9983, 0.9898, 0.9966], ["Ga", 0.1572, 0.3219, 0.9977], ["Ga", 0.3322, 0.661, 0.9986], ["Ga", 0.3324, 0.1624, 0.9994], ["Ga", 0.5002, 0.4976, 0.9996], ["Ga", 0.6678, 0.8346, 0.0007], ["Ga", 0.498, 0.9946, 0.0031], ["Ga", 0.6618, 0.3265, 0.0028], ["Ga", 0.8309, 0.6581, 0.9977], ["Ga", 0.8288, 0.1632, 0.002], ["N", 0.1648, 0.6614, 0.0123], ["N", 0.3306, 0.9952, 0.0148], ["N", 0.1628, 0.1603, 0.013], ["N", 0.3267, 0.4913, 0.0123], ["N", 0.4963, 0.8256, 0.0148], ["N", 0.4953, 0.3306, 0.0147], ["N", 0.6677, 0.6662, 0.0137], ["N", 0.8364, 0.998, 0.0138], ["N", 0.6624, 0.1607, 0.0165], ["N", 0.8323, 0.4942, 0.0146], ["N", 0.9988, 0.8259, 0.0133], ["N", 0.9988, 0.3294, 0.0143], ["Ga", 0.1662, 0.666, 0.057], ["Ga", 0.3323, 0.9994, 0.0583], ["Ga", 0.1656, 0.1658, 0.0571], ["Ga", 0.3319, 0.4983, 0.0571], ["Ga", 0.4993, 0.8317, 0.0584], ["Ga", 0.4988, 0.333, 0.0582], ["Ga", 0.6676, 0.6667, 0.0575], ["Ga", 0.8347, 0.9997, 0.0578], ["Ga", 0.6664, 0.1663, 0.0593], ["Ga", 0.8342, 0.5003, 0.0579], ["Ga", 0.9997, 0.8324, 0.0571], ["Ga", 0.0007, 0.3337, 0.0579], ["N", 0.0, 0.5, 0.0724], ["N", 0.1667, 0.8333, 0.0724], ["N", 0.0, 0.0, 0.0724], ["N", 0.1667, 0.3333, 0.0724], ["N", 0.3333, 0.6667, 0.0724], ["N", 0.3333, 0.1667, 0.0724], ["N", 0.5, 0.5, 0.0724], ["N", 0.6667, 0.8333, 0.0724], ["N", 0.5, 0.0, 0.0724], ["N", 0.6667, 0.3333, 0.0724], ["N", 0.8333, 0.6667, 0.0724], ["N", 0.8333, 0.1667, 0.0724], ["Ga", 0.0, 0.5, 0.1162], ["Ga", 0.1667, 0.8333, 0.1162], ["Ga", 0.0, 0.0, 0.1162], ["Ga", 0.1667, 0.3333, 0.1162], ["Ga", 0.3333, 0.6667, 0.1162], ["Ga", 0.3333, 0.1667, 0.1162], ["Ga", 0.5, 0.5, 0.1162], ["Ga", 0.6667, 0.8333, 0.1162], ["Ga", 0.5, 0.0, 0.1162], ["Ga", 0.6667, 0.3333, 0.1162], ["Ga", 0.8333, 0.6667, 0.1162], ["Ga", 0.8333, 0.1667, 0.1162], ["N", 0.1667, 0.6667, 0.1306], ["N", 0.3333, 1.0, 0.1306], ["N", 0.1667, 0.1667, 0.1306], ["N", 0.3333, 0.5, 0.1306], ["N", 0.5, 0.8333, 0.1306], ["N", 0.5, 0.3333, 0.1306], ["N", 0.6667, 0.6667, 0.1306], ["N", 0.8333, 1.0, 0.1306], ["N", 0.6667, 0.1667, 0.1306], ["N", 0.8333, 0.5, 0.1306], ["N", 0.0, 0.8333, 0.1306], ["N", 1.0, 0.3333, 0.1306], ["Ga", 0.1667, 0.6667, 0.1744], ["Ga", 0.3333, 1.0, 0.1744], ["Ga", 0.1667, 0.1667, 0.1744], ["Ga", 0.3333, 0.5, 0.1744], ["Ga", 0.5, 0.8333, 0.1744], ["Ga", 0.5, 0.3333, 0.1744], ["Ga", 0.6667, 0.6667, 0.1744], ["Ga", 0.8333, 1.0, 0.1744], ["Ga", 0.6667, 0.1667, 0.1744], ["Ga", 0.8333, 0.5, 0.1744], ["Ga", 0.0, 0.8333, 0.1744], ["Ga", 1.0, 0.3333, 0.1744], ["N", 0.0, 0.5, 0.1887], ["N", 0.1667, 0.8333, 0.1887], ["N", 0.0, 0.0, 0.1887], ["N", 0.1667, 0.3333, 0.1887], ["N", 0.3333, 0.6667, 0.1887], ["N", 0.3333, 0.1667, 0.1887], ["N", 0.5, 0.5, 0.1887], ["N", 0.6667, 0.8333, 0.1887], ["N", 0.5, 0.0, 0.1887], ["N", 0.6667, 0.3333, 0.1887], ["N", 0.8333, 0.6667, 0.1887], ["N", 0.8333, 0.1667, 0.1887], ["Ga", 0.0, 0.5, 0.2325], ["Ga", 0.1667, 0.8333, 0.2325], ["Ga", 0.0, 0.0, 0.2325], ["Ga", 0.1667, 0.3333, 0.2325], ["Ga", 0.3333, 0.6667, 0.2325], ["Ga", 0.3333, 0.1667, 0.2325], ["Ga", 0.5, 0.5, 0.2325], ["Ga", 0.6667, 0.8333, 0.2325], ["Ga", 0.5, 0.0, 0.2325], ["Ga", 0.6667, 0.3333, 0.2325], ["Ga", 0.8333, 0.6667, 0.2325], ["Ga", 0.8333, 0.1667, 0.2325], ["N", 0.1667, 0.6667, 0.2468], ["N", 0.3333, 1.0, 0.2468], ["N", 0.1667, 0.1667, 0.2468], ["N", 0.3333, 0.5, 0.2468], ["N", 0.5, 0.8333, 0.2468], ["N", 0.5, 0.3333, 0.2468], ["N", 0.6667, 0.6667, 0.2468], ["N", 0.8333, 1.0, 0.2468], ["N", 0.6667, 0.1667, 0.2468], ["N", 0.8333, 0.5, 0.2468], ["N", 0.0, 0.8333, 0.2468], ["N", 1.0, 0.3333, 0.2468], ["H", 0.3333, 1.0, 0.2696], ["H", 0.1667, 0.1667, 0.2696], ["H", 0.3333, 0.5, 0.2696], ["H", 0.5, 0.8333, 0.2696], ["H", 0.6667, 0.6667, 0.2696], ["H", 0.6667, 0.1667, 0.2696], ["H", 0.8333, 0.5, 0.2696], ["H", 0.0, 0.8333, 0.2696], ["H", 1.0, 0.3333, 0.2696], ["O", 0.4908, 0.4974, 0.6686], ["Zr", 0.8876, 0.6605, 0.8179], ["O", 0.7278, 0.7376, 0.9053], ["O", 0.4946, 0.3391, 0.7211], ["O", 0.1367, 0.3092, 0.7722], ["N", 0.4416, 0.5947, 0.8904], ["O", 0.5522, 0.3701, 0.7894], ["Zr", 0.1568, 0.1311, 0.9317], ["N", 0.6293, 0.8758, 0.8461], ["Zr", 0.8166, 0.8323, 0.6958], ["N", 0.9987, 0.5098, 0.6724], ["N", 0.0282, 0.6887, 0.8987], ["Zr", 0.9274, 0.7936, 0.926], ["O", 0.9042, 0.0665, 0.7804], ["N", 0.9932, 0.4718, 0.9546], ["N", 0.8451, 0.5609, 0.7766], ["O", 0.4398, 0.4183, 0.848], ["Zr", 0.7658, 0.4473, 0.9346], ["O", 0.9042, 0.2611, 0.7313], ["Zr", 0.5553, 0.0015, 0.8213], ["Zr", 0.7917, 0.9411, 0.8832], ["O", 0.0396, 0.39, 0.8465], ["O", 0.5724, 0.1229, 0.7807], ["Ti", 0.6611, 0.0289, 0.9374], ["O", 0.757, 0.7054, 0.8416], ["Zr", 0.5053, 0.2057, 0.8846], ["Zr", 0.1632, 0.6489, 0.9325], ["O", 0.2953, 0.6346, 0.8421], ["Zr", 0.5229, 0.6776, 0.9353], ["O", 0.1483, 0.513, 0.8974], ["N", 0.9961, 0.6408, 0.7231], ["Ti", 0.2327, 0.6806, 0.8082], ["N", 0.1752, 0.3457, 0.6721], ["O", 0.1104, 0.2777, 0.9545], ["O", 0.181, 0.2625, 0.8918], ["O", 0.8384, 0.1057, 0.9081], ["O", 0.3376, 0.0487, 0.7206], ["O", 0.7464, 0.401, 0.7265], ["O", 0.6705, 0.8346, 0.6679], ["O", 0.3409, 0.8849, 0.7985], ["Zr", 0.1076, 0.1036, 0.8603], ["Zr", 0.7386, 0.0843, 0.7536], ["Ti", 0.8446, 0.5319, 0.6897], ["O", 0.6463, 0.3149, 0.9623], ["O", 0.1577, 0.8478, 0.7625], ["O", 0.6539, 0.8608, 0.9593], ["Zr", 0.3691, 0.2546, 0.8166], ["N", 0.623, 0.917, 0.7856], ["Ti", 0.168, 0.9126, 0.8052], ["O", 0.0021, 0.9242, 0.7284], ["O", 0.511, 0.5292, 0.959], ["O", 0.5949, 0.878, 0.9067], ["O", 0.1726, 0.8477, 0.673], ["N", 0.8301, 0.6723, 0.6714], ["Zr", 0.6326, 0.4885, 0.7504], ["Zr", 0.55, 0.7424, 0.7558], ["O", 0.9939, 0.9778, 0.6702], ["O", 0.7382, 0.174, 0.8307], ["Zr", 0.7592, 0.8736, 0.8099], ["Zr", 0.205, 0.8746, 0.8746], ["O", 0.855, 0.2993, 0.7842], ["Zr", 0.0957, 0.1101, 0.7585], ["O", 0.3432, 0.1852, 0.6711], ["O", 0.7648, 0.6764, 0.7296], ["O", 0.668, 0.6969, 0.7827], ["N", 0.8188, 0.1498, 0.6708], ["N", 0.8083, 0.1702, 0.96], ["N", 0.2313, 0.0401, 0.8382], ["Ti", 0.3595, 0.0119, 0.9385], ["O", 0.5081, 0.0428, 0.6684], ["Zr", 0.3504, 0.3882, 0.6971], ["O", 0.5235, 0.2148, 0.8373], ["Zr", 0.9464, 0.4553, 0.7508], ["N", 0.8311, 0.6345, 0.9559], ["N", 0.6205, 0.4132, 0.8972], ["O", 0.3934, 0.8154, 0.7292], ["Zr", 0.7032, 0.3177, 0.8076], ["N", 0.3646, 0.7259, 0.6723], ["O", 0.2539, 0.1132, 0.7813], ["Ti", 0.9613, 0.7425, 0.7492], ["N", 0.1856, 0.2747, 0.8288], ["O", 0.5883, 0.0825, 0.7246], ["O", 0.1472, 0.5121, 0.7276], ["O", 0.4075, 0.9329, 0.8554], ["N", 0.9941, 0.9559, 0.8916], ["Zr", 0.551, 0.905, 0.691], ["N", 0.005, 0.9661, 0.9542], ["Zr", 0.2512, 0.4363, 0.865], ["Zr", 0.4493, 0.7832, 0.874], ["O", 0.1982, 0.8338, 0.9561], ["O", 0.9723, 0.8609, 0.7973], ["O", 0.5639, 0.1111, 0.9127], ["O", 0.9143, 0.0536, 0.8412], ["O", 0.8232, 0.4727, 0.8396], ["Zr", 0.9828, 0.3063, 0.6881], ["N", 0.1033, 0.7442, 0.8299], ["O", 0.8594, 0.3613, 0.9044], ["O", 0.1839, 0.1894, 0.7201], ["O", 0.101, 0.5349, 0.7864], ["N", 0.2946, 0.0653, 0.9006], ["Zr", 0.9893, 0.2468, 0.8139], ["N", 0.6915, 0.9021, 0.7262], ["O", 0.3391, 0.6605, 0.9553], ["N", 0.4173, 0.5236, 0.7396], ["O", 0.3614, 0.658, 0.7818], ["N", 0.3208, 0.1352, 0.9572], ["Ti", 0.2532, 0.4954, 0.7584], ["Zr", 0.1757, 0.0223, 0.6934], ["Zr", 0.9744, 0.4969, 0.8743], ["O", 0.3123, 0.8121, 0.9039], ["Zr", 0.391, 0.9667, 0.7534], ["O", 0.6845, 0.3595, 0.6691], ["Zr", 0.5478, 0.2129, 0.6981], ["Zr", 0.6041, 0.5629, 0.8736], ["O", 0.5002, 0.9926, 0.9613], ["Zr", 0.1878, 0.6764, 0.6942], ["Ti", 0.9521, 0.292, 0.9365]]}, "definitions": "The barrier for holes is the channel's valence edge less the insulator's, and that for electrons is the insulator's conduction edge less the channel's. By our own rule, the glass's valence edge passes over one filled level for every 20 anions, which in oxides usually puts it 0.2 to 0.7 eV under the highest, and with nitrogen can put it further. Its conduction edge passes over up to as many empty levels that are spread over fewer than ten atoms.", "run_times": ["r²SCAN and HSE06 on the channel's crystal (4 atoms): 11 s on 16 vCPUs (Intel Xeon).", "melt, quench and vibrations of the glass with PET-MAD, 6 runs (104 atoms): 1,680 to 4,623 s each on 4 vCPUs (AMD EPYC).", "r²SCAN relaxation of the glass in the DFT code, 6 runs (104 atoms): 252 to 1,016 s each on 16 vCPUs (Intel Xeon).", "levels of the glass in the DFT code, once with HSE06 and twice with dielectric-dependent PBE0, 6 runs (104 atoms): 358 to 567 s each on 16 vCPUs (Intel Xeon).", "melt and quench of the insulator on the channel with PET-MAD, 10 runs (285 atoms): 1,431 to 3,702 s each on 16 vCPUs (AMD EPYC).", "r²SCAN relaxation of the stack in the DFT code, 10 runs (375 atoms): 422 to 1,217 s each on 16 vCPUs (Intel Xeon)."]}